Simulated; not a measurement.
{"formula": "BaMnV2O8", "space_group": "C2/m", "property": "band gap and magnetic moments under pressure", "method": {"name": "r²SCAN+U (U = 1.7 eV on Mn and 1 eV on V), from cells of slightly less and more volume with the shape and atoms relaxed, at 0 K", "program": "dft", "known_error": "In our tests of r²SCAN on nine mostly stiff crystals without moments, the gap's dE/d ln V was on average 1.0 eV from the measured one and its dE/dP 7 meV per GPa, though a soft crystal's error per GPa can be many times that, and those tests say nothing of a magnet's slopes."}, "notes": ["The remaining notes are on the crystal's structure and ground state.", "In our tests on oxides, the gap in r²SCAN with a U missed measured ones by 0.5 eV on average, and was about as often too wide as too narrow.", "r²SCAN+U can choose the wrong magnetic order, or give one to a crystal that really has none."], "caution": "The crystal's structure or ground state is in some doubt; see the notes after the results.", "values": {"gap_slope_with_pressure_meV_per_GPa": 45.1, "gap_slope_with_log_volume_eV": -2.23, "least_direct_gap_slope_with_log_volume_eV": -2.32, "log_moment_slope_with_log_volume": 0.04, "hydrostatic_bulk_modulus_GPa": 49.5}, "structure": {"cell": {"a": 8.49, "b": 5.486, "c": 7.532, "beta": 94.38}, "sites": [["Ba", "2a", 0, 0, 0], ["Mn", "2c", 0, 0, 0.5], ["V", "4i", 0.3724, 0, 0.6981], ["O", "4i", 0.2191, 0, 0.5411], ["O", "4i", 0.3159, 0, 0.9039], ["O", "8j", 0.0125, 0.2382, 0.3203]], "relaxed_in": "r²SCAN+U (U = 1.7 eV on Mn and 1 eV on V)", "starting_structure": "a calculated one, made by putting other elements into a structure from the Materials Project or the Crystallography Open Database and relaxing it with the learned potential PET-OMat"}, "ground_state": {"method": "r²SCAN+U", "program": "dft", "energy_above_hull_meV_per_atom": 0, "band_gap_eV": 2.32, "magnetic_order": "ferromagnetic", "kind_of_order_is_decided_in_this_method": false}, "notes_on_the_results": {"notes": ["With 2% less and more volume (steps of 0.02 in ln V), and the shape and atoms relaxed, in the same magnetic order, the pressure changes by +1.00 and −0.98 GPa, which is a bulk modulus of 49.5 GPa. Each 1% of volume changes a by 0.62%, b by 0.06% and c by 0.28%, and the angles too.", "The r²SCAN+U gap changes by +43 meV when squeezed and by −46 meV when stretched, so dE/d ln V is −2.23 eV and dE/dP is 45.1 meV per GPa.", "The least direct gap changes by +46 meV when squeezed and by −47 meV when stretched, so its dE/d ln V is −2.32 eV and its dE/dP is 46.9 meV per GPa.", "The integral of the spin density's size, which is 0.29 μB per atom, changes by −0.08% when squeezed and by +0.09% when stretched, so d ln m/d ln V is 0.04. The net moment doesn't change.", "The remaining notes are on the crystal's structure and ground state.", "The magnetic order is undecided, since the lowest states are too close to rank with confidence.", "The gap depends on the order: in r²SCAN+U and on the same k-points, another state, with opposed spins and no net moment, has a gap that is 0.08 eV wider."]}, "run_times": {"this_property": ["r²SCAN+U relaxation in a fixed cell, 7 runs (12 atoms, 240 k-points, spin-polarised): from 27 s (4 steps) to 39 s (5 steps) on 16 vCPUs (AMD EPYC), summing to 3.8 min.", "r²SCAN+U single point with band energies, 3 runs (12 atoms, 240 k-points, spin-polarised): from 15 s (bands at 56 k-points) to 17 s (bands at 57 k-points) on 16 vCPUs (AMD EPYC), summing to 49 s.", "Together these used 74 vCPU-minutes."]}}